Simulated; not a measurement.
{"formula": "K2PmYS4", "space_group": "P2/m", "property": "refractive index and optical absorption", "method": {"name": "r²SCAN+rVV10 by independent particles, moved to HSE06's gap, without excitons, local fields, phonons or spin–orbit coupling", "program": "our DFT code", "known_error": "We have no test with 4f electrons held in the core, and in our tests on 54 other crystals with direct gaps over 1.2 eV, it missed the refractive index measured below the gap by 3% on average."}, "notes": ["The 4f electrons of Pm are held in the core, so every transition from or to them is missing, and the real crystal can absorb light below these onsets.", "The onsets share the error of HSE06's gap. In our tests on six semiconductors with 4f electrons in the core, HSE06's gap was narrower than the measured one, mostly an edge of absorption, by 0.35 eV on average and by up to 0.6.", "The remaining notes are on the crystal's structure and ground state.", "Pm is calculated as trivalent, with its 4f electrons held in the core, so their moment and levels are left out. Its PAW file is pslibrary's, regenerated with an added f projector that was set by agreement with VASP.", "The gap in r²SCAN+rVV10 is usually too narrow, but the 4f levels that are left out, above all Pr's and Tb's, can really lie inside a wide gap, and make the real one narrower still."], "values": {"refractive_index_at_long_wavelengths": 2.16, "electronic_permittivity": 4.66, "refractive_index_at_589_nm": 2.26, "refractive_index_at_589_nm_by_polarisation": {"perpendicular to the ab plane": 2.17, "along b": 2.31, "along a": 2.31}, "birefringence_at_long_wavelengths": 0.107, "birefringence_at_589_nm": 0.136, "abbe_number": 15, "onset_of_direct_absorption_at_1_per_μm_eV": 3.71, "onset_above_band_gap_eV": 0.53, "onset_of_direct_absorption_at_10_per_μm_eV": 3.87, "direct_absorption_at_589_nm_per_μm": 0, "efficiency_of_an_ideal_solar_cell_0.5_μm_thick_by_direct_absorption_percent": 0.7}, "structure": {"cell": {"a": 7.073, "b": 4.083, "c": 7.649, "beta": 107.95}, "sites": [["K", "1a", 0, 0, 0], ["K", "1e", 0.5, 0.5, 0], ["Pm", "1f", 0, 0.5, 0.5], ["Y", "1g", 0.5, 0, 0.5], ["S", "2m", 0.2421, 0, 0.7083], ["S", "2n", 0.2705, 0.5, 0.2944]], "relaxed_in": "r²SCAN+rVV10", "starting_structure": "a calculated one from the Alexandria database"}, "ground_state": {"method": "r²SCAN+rVV10", "program": "our DFT code", "energy_above_hull_meV_per_atom": 3, "magnetic_order_without_4f_moments": "none"}, "notes_on_the_results": {"notes": ["Every transition is moved up by 0.60 eV, which makes the least direct gap 3.18 eV, as in HSE06. That is also its band gap.", "The transition across r²SCAN+rVV10's least direct gap, at Γ, is weak: its Kane energy 2|p|²/m is 0.06 eV, as a mean over polarisations. That is summed over the 2 transitions within about 0.03 eV of the lowest. The first transition at that point whose mean Kane energy is 1 eV or more lies 0.64 eV higher.", "Direct absorption that is under 1 per μm, but can still matter in a thick piece, begins at the least direct gap of 3.18 eV.", "Some polarisation reaches 1 per μm at 3.68 eV, and at 3.79 eV all of them do, a spread of 0.11 eV. The first polarisation lies along b and the last at 7° from c, 90° apart.", "Up to 10 eV, the mean ε₂, smoothed by 0.1 eV, has peaks of 6.8 at 4.5 eV, 7.8 at 7.2 eV and 7.3 at 8.1 eV.", "Sunlight (AM1.5G) offers 1.1 mA/cm² above the band gap of 3.18 eV, of which a film 500 nm thick on a mirror, with no reflection at its front, absorbs 0.3. With only the radiative loss of a perfect absorber with that gap, a film's efficiency would be 0.7%."]}, "run_times": {"this_property": ["Our DFT code, HSE06 single point with band energies (8 atoms, 50 k-points, bands at 5 k-points): 53 s on 16 vCPUs (Intel Xeon).", "Our DFT code, r²SCAN+rVV10 single point with independent-particle optics (8 atoms, 80 k-points, 81 bands, k·p interpolation between the k-points): 39 s on 4 vCPUs (Intel Xeon).", "Our DFT code, r²SCAN+rVV10 single point with independent-particle optics (8 atoms, 80 k-points, 1 k-point for the optics, 27 empty bands): 20 s on 4 vCPUs (Intel Xeon).", "Together these used 18 vCPU-minutes."]}}